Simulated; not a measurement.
{"formula": "La3CrN5", "space_group": "I4/mcm", "property": "shifts of the vibrations at Γ with pressure", "method": {"name": "harmonic modes at Γ, from force constants by perturbation theory in r²SCAN, in cells with 2% less and more volume, with the shape and atoms relaxed", "program": "The DFT code, with our own scripts for the modes and their slopes", "known_error": "In our tests on 14 insulators without moments, half of 62 measured slopes, all under 10 cm⁻¹ per GPa, were met within 0.4, and nine in ten within 1.1."}, "notes": ["A Grüneisen parameter is −d ln ν/d ln V, and a slope is that times the frequency over the bulk modulus, both at zero pressure and 0 K.", "A line whose frequency is imaginary or zero is given no shift.", "In our tests, two codes' Grüneisen parameters differed by up to 0.15 for lines above 170 cm⁻¹, and mostly by up to 0.4 for those from 90 to 150, and none under 90 was compared. For a line near 90 cm⁻¹ that pressure softens fast, they were −5.9 and −4.4.", "Polar modes are taken at their transverse frequencies.", "A negative frequency is an imaginary one.", "Wavevectors q are in the reciprocal axes of the conventional cell."], "caution": "Some of these results are doubtful; see the notes after them.", "values": {"highest_mode_slope_cm-1_per_GPa": null, "highest_mode_gruneisen_parameter": null, "least_gruneisen_parameter_of_modes_from_50_cm-1": null, "modes": [{"frequency_cm-1": -61, "symmetry": "A2u", "allowed_in": "infrared", "gruneisen_parameter": null, "slope_cm-1_per_GPa": null, "kinetic_energy_and_motion": "La 53%, N 45%; stretches La–N"}, {"frequency_cm-1": 65, "symmetry": "A2g", "allowed_in": "neither Raman nor infrared", "gruneisen_parameter": null, "slope_cm-1_per_GPa": null, "kinetic_energy_and_motion": "La 96%"}, {"frequency_cm-1": 73, "symmetry": "Eg", "allowed_in": "Raman", "gruneisen_parameter": null, "slope_cm-1_per_GPa": null, "kinetic_energy_and_motion": "La 98%"}, {"frequency_cm-1": 86, "symmetry": "B1g", "allowed_in": "Raman", "gruneisen_parameter": null, "slope_cm-1_per_GPa": null, "kinetic_energy_and_motion": "La 100%"}, {"frequency_cm-1": 96, "symmetry": "Eu", "allowed_in": "infrared", "gruneisen_parameter": null, "slope_cm-1_per_GPa": null, "kinetic_energy_and_motion": "La 87%"}, {"frequency_cm-1": 123, "symmetry": "B1u", "allowed_in": "neither Raman nor infrared", "gruneisen_parameter": null, "slope_cm-1_per_GPa": null, "kinetic_energy_and_motion": "La 100%"}, {"frequency_cm-1": 125, "symmetry": "Eg", "allowed_in": "Raman", "gruneisen_parameter": null, "slope_cm-1_per_GPa": null, "kinetic_energy_and_motion": "La 82%"}, {"frequency_cm-1": 138, "symmetry": "Eu", "allowed_in": "infrared", "gruneisen_parameter": null, "slope_cm-1_per_GPa": null, "kinetic_energy_and_motion": "La 47%, N 35%, Cr 18%"}, {"frequency_cm-1": 138, "symmetry": "A1g", "allowed_in": "Raman", "gruneisen_parameter": null, "slope_cm-1_per_GPa": null, "kinetic_energy_and_motion": "La 100%"}, {"frequency_cm-1": 145, "symmetry": "A2g", "allowed_in": "neither Raman nor infrared", "gruneisen_parameter": null, "slope_cm-1_per_GPa": null, "kinetic_energy_and_motion": "N 56%, La 44%; turns CrN₄ groups"}, {"frequency_cm-1": 153, "symmetry": "Eu", "allowed_in": "infrared", "gruneisen_parameter": null, "slope_cm-1_per_GPa": null, "kinetic_energy_and_motion": "La 73%, N 25%"}, {"frequency_cm-1": 164, "symmetry": "Eg", "allowed_in": "Raman", "gruneisen_parameter": null, "slope_cm-1_per_GPa": null, "kinetic_energy_and_motion": "N 59%, Cr 24%, La 18%; shifts CrN₄ groups"}, {"frequency_cm-1": 171, "symmetry": "B2g", "allowed_in": "Raman", "gruneisen_parameter": null, "slope_cm-1_per_GPa": null, "kinetic_energy_and_motion": "La 79%"}, {"frequency_cm-1": 177, "symmetry": "B2u", "allowed_in": "neither Raman nor infrared", "gruneisen_parameter": null, "slope_cm-1_per_GPa": null, "kinetic_energy_and_motion": "N 100%; turns CrN₄ groups"}, {"frequency_cm-1": 187, "symmetry": "Eu", "allowed_in": "infrared", "gruneisen_parameter": null, "slope_cm-1_per_GPa": null, "kinetic_energy_and_motion": "N 81%; turns CrN₄ groups"}, {"frequency_cm-1": 198, "symmetry": "A2u", "allowed_in": "infrared", "gruneisen_parameter": null, "slope_cm-1_per_GPa": null, "kinetic_energy_and_motion": "La 56%, N 43%"}, {"frequency_cm-1": 216, "symmetry": "A1u", "allowed_in": "neither Raman nor infrared", "gruneisen_parameter": null, "slope_cm-1_per_GPa": null, "kinetic_energy_and_motion": "N 100%; stretches La–N"}, {"frequency_cm-1": 227, "symmetry": "A2u", "allowed_in": "infrared", "gruneisen_parameter": null, "slope_cm-1_per_GPa": null, "kinetic_energy_and_motion": "N 58%, Cr 30%; shifts CrN₄ groups"}, {"frequency_cm-1": 238, "symmetry": "A2g", "allowed_in": "neither Raman nor infrared", "gruneisen_parameter": null, "slope_cm-1_per_GPa": null, "kinetic_energy_and_motion": "La 61%, N 39%"}, {"frequency_cm-1": 261, "symmetry": "Eg", "allowed_in": "Raman", "gruneisen_parameter": null, "slope_cm-1_per_GPa": null, "kinetic_energy_and_motion": "N 86%; turns CrN₄ groups"}, {"frequency_cm-1": 263, "symmetry": "B2g", "allowed_in": "Raman", "gruneisen_parameter": null, "slope_cm-1_per_GPa": null, "kinetic_energy_and_motion": "N 42%, Cr 37%, La 21%; shifts CrN₄ groups"}, {"frequency_cm-1": 303, "symmetry": "Eu", "allowed_in": "infrared", "gruneisen_parameter": null, "slope_cm-1_per_GPa": null, "kinetic_energy_and_motion": "N 98%; stretches La–N"}, {"frequency_cm-1": 356, "symmetry": "B1g", "allowed_in": "Raman", "gruneisen_parameter": null, "slope_cm-1_per_GPa": null, "kinetic_energy_and_motion": "N 100%; bends CrN₄ groups"}, {"frequency_cm-1": 366, "symmetry": "Eu", "allowed_in": "infrared", "gruneisen_parameter": null, "slope_cm-1_per_GPa": null, "kinetic_energy_and_motion": "N 82%, Cr 18%; stretches La–N"}, {"frequency_cm-1": 394, "symmetry": "B1u", "allowed_in": "neither Raman nor infrared", "gruneisen_parameter": null, "slope_cm-1_per_GPa": null, "kinetic_energy_and_motion": "N 100%; bends CrN₄ groups"}, {"frequency_cm-1": 423, "symmetry": "Eg", "allowed_in": "Raman", "gruneisen_parameter": null, "slope_cm-1_per_GPa": null, "kinetic_energy_and_motion": "N 79%, Cr 19%; bends CrN₄ groups"}, {"frequency_cm-1": 454, "symmetry": "A1u", "allowed_in": "neither Raman nor infrared", "gruneisen_parameter": null, "slope_cm-1_per_GPa": null, "kinetic_energy_and_motion": "N 100%; bends CrN₄ groups"}, {"frequency_cm-1": 454, "symmetry": "A2u", "allowed_in": "infrared", "gruneisen_parameter": null, "slope_cm-1_per_GPa": null, "kinetic_energy_and_motion": "N 71%, Cr 28%; bends CrN₄ groups"}, {"frequency_cm-1": 482, "symmetry": "A1g", "allowed_in": "Raman", "gruneisen_parameter": null, "slope_cm-1_per_GPa": null, "kinetic_energy_and_motion": "N 100%; bends CrN₄ groups"}, {"frequency_cm-1": 499, "symmetry": "Eu", "allowed_in": "infrared", "gruneisen_parameter": null, "slope_cm-1_per_GPa": null, "kinetic_energy_and_motion": "N 81%, Cr 19%; bends CrN₄ groups"}, {"frequency_cm-1": 507, "symmetry": "B2g", "allowed_in": "Raman", "gruneisen_parameter": null, "slope_cm-1_per_GPa": null, "kinetic_energy_and_motion": "N 80%, Cr 20%; bends CrN₄ groups"}, {"frequency_cm-1": 773, "symmetry": "Eg", "allowed_in": "Raman", "gruneisen_parameter": null, "slope_cm-1_per_GPa": null, "kinetic_energy_and_motion": "N 68%, Cr 32%; stretches Cr–N antisymmetrically"}, {"frequency_cm-1": 775, "symmetry": "A2u", "allowed_in": "infrared", "gruneisen_parameter": null, "slope_cm-1_per_GPa": null, "kinetic_energy_and_motion": "N 70%, Cr 30%; stretches Cr–N antisymmetrically"}, {"frequency_cm-1": 786, "symmetry": "Eu", "allowed_in": "infrared", "gruneisen_parameter": null, "slope_cm-1_per_GPa": null, "kinetic_energy_and_motion": "N 74%, Cr 26%; stretches Cr–N antisymmetrically"}, {"frequency_cm-1": 791, "symmetry": "B2g", "allowed_in": "Raman", "gruneisen_parameter": null, "slope_cm-1_per_GPa": null, "kinetic_energy_and_motion": "N 71%, Cr 29%; stretches Cr–N antisymmetrically"}, {"frequency_cm-1": 888, "symmetry": "B1u", "allowed_in": "neither Raman nor infrared", "gruneisen_parameter": null, "slope_cm-1_per_GPa": null, "kinetic_energy_and_motion": "N 100%; stretches Cr–N symmetrically"}, {"frequency_cm-1": 890, "symmetry": "A1g", "allowed_in": "Raman", "gruneisen_parameter": null, "slope_cm-1_per_GPa": null, "kinetic_energy_and_motion": "N 100%; stretches Cr–N symmetrically"}], "bulk_modulus_GPa": 140, "percent_change_of_axes_for_1_percent_of_volume": {"a": 0.39, "c": 0.22}}, "structure": {"cell": {"a": 6.866, "c": 11.27}, "sites": [["La", "4a", 0, 0, 0.25], ["La", "8h", 0.1749, 0.6749, 0], ["Cr", "4b", 0, 0.5, 0.25], ["N", "4c", 0, 0, 0], ["N", "16l", 0.1412, 0.6412, 0.3428]], "relaxed_in": "r²SCAN", "starting_structure": "a calculated one from the Alexandria database"}, "ground_state": {"method": "r²SCAN", "program": "dft", "energy_above_hull_meV_per_atom": 0, "magnetic_order": "none"}, "notes_on_the_results": {"notes": ["An imaginary frequency means that in r²SCAN the crystal would distort along that vibration. Moving the atoms along the vibration at 61i cm⁻¹ would lower the space group to I4cm.", "No shift counts as a value, since the structure is unstable as calculated.", "Its harmonic spectrum, by frozen waves, has a mode of 108i cm⁻¹ at the zone-boundary point q = (0, 0, 1), so the crystal may distort at 0 K, and all of this is for the undistorted structure.", "The remaining notes are on the crystal's structure and ground state.", "At its size, the gap in r²SCAN is typically 20 to 40% too narrow, by our tests, and can be under half the real one."]}, "run_times": {"this_property": ["r²SCAN relaxation in a fixed cell, 5 runs (18 atoms, 144 k-points): from 10 s (1 step) to 18 s (4 steps) on 16 vCPUs (AMD EPYC), summing to 67 s.", "r²SCAN DFPT Γ-point phonons with their ground state, 3 runs (18 atoms, 144 k-points): 54 to 77 s each on 16 vCPUs, summing to 3.4 min.", "Together these used 73 vCPU-minutes."]}}